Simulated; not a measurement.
{"formula": "MnAl2I6Br2", "space_group": "C2/m", "property": "relaxed structure and formation energy", "method": {"name": "r²SCAN+U+rVV10 (U = 1.7 eV on Mn)", "program": "our DFT code", "known_error": "On oxides and halides with a U in our tests, it missed measured formation enthalpies by 0.03 eV per atom and volumes by 2% on average. Its competing phases and elements may have used any of our builds. Put on one zero, their energies agreed within 0.13 meV per atom in nine of ten, but about one magnetic run in fifty ended in another state."}, "notes": ["A learned potential took the relaxation's first steps, and DFT finished it. No distortion of lower symmetry was looked for, except any that an order of spins or orbitals brings, so the crystal may be unstable against one.", "The values with spin–orbit coupling rest on a further run, with no atom moved and the spins started along c. All the others leave it out. In our tests on six compounds, our DFT code and VASP differed by 0.01 eV per atom on average in the coupling's effect on the formation energy.", "The hull is built from a list of measured and predicted phases of these elements, in the same method. Most of those were relaxed by a learned potential and then loosely by DFT, which in a few left the potential's cell as it was.", "The energies of the metals with a U, and of O₂, F₂ and Cl₂, each have a shift that is fitted to measured formation enthalpies.", "A label such as I1 counts that element's sites, in the structure's order.", "Our list of phases has no other structure of this formula, so none was compared.", "Its gap is called direct or indirect in the zone of the magnetic cell, which is twice as large as the crystal's primitive cell and folds its bands.", "In our tests on five chlorides and bromides, the gap in r²SCAN with a U was up to 1.5 eV too narrow.", "r²SCAN+U+rVV10 can choose the wrong magnetic order, or give one to a crystal that really has none."], "caution": "Some of these results are doubtful; see the notes after them.", "values": {"formation_energy_eV_per_atom": -0.888, "energy_above_hull_meV_per_atom": 4, "band_gap_eV": 3.26, "gap_is_direct": false, "least_direct_gap_eV": 3.34, "density_g_per_cm3": 4.12, "volume_Å3_per_atom": 37.76, "magnetic_order": "antiferromagnetic", "kind_of_order_is_decided_in_this_method": false, "net_moment_μB_per_formula_unit": 0.0, "formation_energy_with_spin_orbit_eV_per_atom": -0.874, "band_gap_with_spin_orbit_eV": 3.18, "dimensions_of_bonding": 1, "is_polar": false, "nearest_neighbours_Å": {"Al–Br": 2.34, "Al–I": 2.49, "Mn–Br": 2.79}, "neighbours": {"Mn": "2 Br at 2.79 Å and 4 I at 2.90 Å [MnBr₂I₄ octahedron, angles 86 to 94°]", "Al": "1 Br at 2.34 Å and 3 I (1 at 2.49 and 2 at 2.57 Å) [AlBrI₃ tetrahedron, angles 103 to 113°]", "I1": "1 Al at 2.49 Å", "I2": "1 Al at 2.57 Å and 1 Mn at 2.90 Å (Al–I–Mn 84°)", "Br": "1 Al at 2.34 Å and 1 Mn at 2.79 Å (Al–Br–Mn 129°)"}, "shortest_distances_of_other_pairs_Å": {"Mn–Al": 3.66}, "lowest_mixture_of_other_formulas": [{"formula": "MnAl2I8", "space_group": "C2/m", "share_of_atoms": 0.667, "formation_energy_eV_per_atom": -0.769, "structure_is_from": "OQMD"}, {"formula": "AlBr3", "space_group": "C2/m", "share_of_atoms": 0.242, "formation_energy_eV_per_atom": -1.246, "structure_is_by_analogy": true}, {"formula": "MnI2", "space_group": "P-3m1", "share_of_atoms": 0.091, "formation_energy_eV_per_atom": -0.848, "structure_is_from": "the Materials Project"}], "energy_above_that_mixture_meV_per_atom": 4}, "structure": {"cell": {"a": 13.042, "b": 9.85, "c": 6.494, "beta": 95.32}, "sites": [["Mn", "2a", 0, 0, 0], ["Al", "4i", 0.1964, 0, 0.6319], ["I", "4i", 0.3844, 0, 0.7459], ["I", "8j", 0.1018, 0.2043, 0.7707], ["Br", "4i", 0.1789, 0, 0.2705]], "relaxed_in": "r²SCAN+U+rVV10 (U = 1.7 eV on Mn)", "before_relaxation": {"source": "a calculated one from the Open Quantum Materials Database", "space_group": "C2/m", "cell": {"a": 13.163, "b": 10.699, "c": 6.601, "beta": 95.29}, "sites": [["Mn", "2a", 0, 0, 0], ["Al", "4i", 0.1956, 0, 0.6374], ["I", "4i", 0.3826, 0, 0.7564], ["I", "8j", 0.0992, 0.1886, 0.7771], ["Br", "4i", 0.1793, 0, 0.2786]]}}, "notes_on_the_results": {"notes": ["The lowest orders that were compared lie within 1 meV per magnetic atom of each other, so in this method the crystal would order only below about 10 K, if at all, unless other pairs of spins couple more strongly.", "Through its 4 I and 2 Br, Mn shares edges with 2 Al, and corners with 2 Al. Through its 3 I and 1 Br, Al shares an edge with 1 Mn, and a corner with 1 Mn.", "The strongest bonds, judged by their lengths, form chains, and the shortest contact between those is I–I at 4.06 Å.", "The formation energy is relative to Mn's fitted energy, fcc Al, solid I₂ and solid Br₂.", "The AlBr₃ in the mixture lies 26 meV per atom below a measured form, which is in space group P2_1/c (COD 1557154).", "The magnetic order is undecided, since the lowest states are too close to rank with confidence.", "The gap depends on the order: in r²SCAN+U+rVV10 and on the same k-points, another state, with a net moment of 5.0 μB per formula unit, has a gap that is 0.11 eV narrower.", "Occupations of the d shells' natural orbitals, out of 1 for each spin, with U = 1.7 eV on Mn: Mn, majority 1.00 × 5 and minority 0.12, 0.09, 0.02 × 3."]}, "run_times": {"relaxation_and_ground_state": ["The learned potential PET-OMat, first guess at the structure, which DFT may not use (11 atoms): 8 s on 4 vCPUs (AMD EPYC).", "Our DFT code, r²SCAN+U+rVV10 single point, 6 runs (11 atoms, spin-polarised): from 18 s (30 k-points, light settings) to 23 s (32 k-points, light settings) on 4 vCPUs (Intel Xeon), summing to 2.0 min.", "Our DFT code, r²SCAN+U+rVV10 single point, 9 runs (spin-polarised, light settings): from 7 s (22 atoms, 12 k-points) to 28 s (22 atoms, 32 k-points) on 16 vCPUs (Intel Xeon), summing to 2.6 min.", "Our DFT code, r²SCAN+U+rVV10 relaxation, 4 runs (spin-polarised): from 9 s (11 atoms, 24 k-points, 2 steps) to 41 s (22 atoms, 45 k-points, 2 steps) on 16 vCPUs (Intel Xeon), summing to 94 s.", "Our DFT code, r²SCAN+U+rVV10 single point with band energies, 3 runs (22 atoms, spin-polarised): from 20 s (8 k-points, bands at 9 k-points) to 99 s (45 k-points, bands at 47 k-points) on 16 vCPUs (Intel Xeon), summing to 2.5 min.", "Our DFT code, r²SCAN+U+rVV10+SOC single point with band energies (22 atoms, 8 k-points, bands at 9 k-points): 78 s on 16 vCPUs (Intel Xeon).", "Together these used 2.3 vCPU-hours."]}}